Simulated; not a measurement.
{"formula": "SbSe2", "space_group": "C2/m", "property": "Seebeck coefficient against doping and temperature", "of": {"carriers": "electrons"}, "method": {"name": "Boltzmann equation at a constant relaxation time, on r²SCAN's bands with spin–orbit coupling and without rVV10", "program": "The DFT code and BoltzTraP2 26.3.1", "known_error": "In our tests on 18 doped crystals with gaps under 1 eV in r²SCAN, it missed 76 measured coefficients by 24 μV/K in the median, and nine in ten by under 100."}, "notes": ["BoltzTraP2 interpolated the bands from 608 k-points that symmetry leaves distinct, and misses further points near the edges by about 1 meV.", "Each mass is that of one parabolic band with as many electrons and the same conductivity or Seebeck coefficient. Those are of the electrons alone, and count the undoped crystal's own among them.", "The values without an axis are for grains of all orientations side by side. In so low a symmetry the axes are the conductivity's principal ones, which are found anew at each doping and temperature.", "While one sign of carrier conducts, the coefficient depends on how the relaxation time changes with energy, and not on its length. The second set of values has scattering in proportion to the density of states, which in doped crystals missed measurements by more, nearly always falling short, and sometimes had the wrong sign.", "Doping only moves the Fermi level in the static crystal's bands, which is crude at 10²¹ per cm³. Phonon drag and polarons are left out, and whether the crystal can be so doped or so heated isn't calculated.", "The remaining notes are on the crystal's structure and ground state.", "Without spin–orbit coupling, a narrow gap in r²SCAN+rVV10 of a compound of Sb, Te, Hg or Tl can be too wide as well as too narrow."], "caution": "Some of these results are doubtful; see the notes after them.", "values": {"net_doping_per_cm3": [1e+18, 1e+19, 1e+20, 1e+21], "seebeck_coefficient_microvolt_per_K": {"300 K": [-412, -221, -88, -37], "600 K": [-534, -341, -180, -70], "900 K": [-343, -417, -243, -97]}, "seebeck_coefficient_with_scattering_by_density_of_states_microvolt_per_K": {"300 K": [-355, -170, -21, -31], "600 K": [-447, -252, -80, -51], "900 K": [-446, -317, -138, -62]}, "seebeck_coefficient_by_axis_microvolt_per_K": {"best conducting": {"300 K": [-418, -227, -92, -40], "600 K": [-540, -346, -185, -71], "900 K": [-518, -427, -248, -95]}, "second": {"300 K": [-402, -209, -68, -39], "600 K": [-509, -316, -158, -76], "900 K": [-107, -389, -230, -110]}, "third": {"300 K": [-411, -225, -110, -21], "600 K": [-558, -365, -197, -50], "900 K": [-183, -418, -243, -84]}}, "conductivity_over_relaxation_time_1e18_per_ohm_m_s": {"300 K": [0.084, 0.81, 6.6, 48], "600 K": [0.069, 0.68, 6.1, 46], "900 K": [0.11, 0.6, 5.6, 45]}, "conductivity_over_relaxation_time_by_axis_1e18_per_ohm_m_s": {"best conducting": {"300 K": [0.15, 1.4, 12, 97], "600 K": [0.13, 1.3, 12, 94], "900 K": [0.17, 1.1, 11, 89]}, "second": {"300 K": [0.076, 0.72, 4.8, 28], "600 K": [0.054, 0.53, 4.2, 27], "900 K": [0.093, 0.42, 3.7, 28]}, "third": {"300 K": [0.029, 0.28, 2.5, 19], "600 K": [0.027, 0.27, 2.6, 18], "900 K": [0.054, 0.25, 2.4, 17]}}, "undoped_seebeck_coefficient_microvolt_per_K": {"600 K": -122, "900 K": -89}, "undoped_seebeck_coefficient_with_scattering_by_density_of_states_microvolt_per_K": {"600 K": -661, "900 K": -428}, "undoped_seebeck_coefficient_by_axis_microvolt_per_K": {"best conducting": {"600 K": -506, "900 K": -398}, "second": {"600 K": 246, "900 K": 214}, "third": {"600 K": 52, "900 K": 59}}, "undoped_conductivity_over_relaxation_time_1e18_per_ohm_m_s": {"600 K": 0.0028, "900 K": 0.083}, "undoped_conductivity_over_relaxation_time_by_axis_1e18_per_ohm_m_s": {"best conducting": {"600 K": 0.0037, "900 K": 0.11}, "second": {"600 K": 0.0032, "900 K": 0.09}, "third": {"600 K": 0.0015, "900 K": 0.049}}, "undoped_carriers_of_each_sign_per_cm3": {"600 K": 2.5e+16, "900 K": 8.5e+17}, "fermi_level_above_the_conduction_band_bottom_eV": {"300 K": [-0.06, 0.01, 0.12, 0.34], "600 K": [-0.18, -0.06, 0.09, 0.33], "900 K": [-0.31, -0.16, 0.03, 0.32]}, "conductivity_mass_in_electron_masses": {"300 K": [0.33, 0.35, 0.43, 0.59], "600 K": [0.41, 0.41, 0.46, 0.61], "900 K": [0.47, 0.48, 0.51, 0.63]}, "seebeck_mass_in_electron_masses": {"300 K": [0.53, 0.54, 0.67, 1.2], "600 K": [0.69, 0.71, 0.87, 1.2], "900 K": [0.89, 0.9, 0.99, 1.2]}, "highest_power_factor_over_relaxation_time_1e10_W_per_m_K2_s": {"300 K": 11, "600 K": 29, "900 K": 48}, "doping_at_that_power_factor_per_cm3": {"300 K": 4e+20, "600 K": 4e+20, "900 K": 5e+20}, "seebeck_coefficient_at_that_power_factor_microvolt_per_K": {"300 K": -70, "600 K": -112, "900 K": -140}, "with_a_coefficient_of_at_least_100_microvolt_per_K": {"highest_power_factor_over_relaxation_time_1e10_W_per_m_K2_s": {"300 K": 4.6}, "doping_at_that_power_factor_per_cm3": {"300 K": 7e+19}, "seebeck_coefficient_at_that_power_factor_microvolt_per_K": {"300 K": -100}}, "gap_of_these_bands_eV": 0.87}, "structure": {"cell": {"a": 11.287, "b": 4.031, "c": 7.951, "beta": 109.73}, "sites": [["Sb", "4i", 0.1056, 0, 0.3264], ["Se", "4i", 0.3463, 0, 0.3961], ["Se", "4i", 0.389, 0, 0.927]], "relaxed_in": "r²SCAN+rVV10", "starting_structure": "a calculated one from the Alexandria database"}, "ground_state": {"method": "r²SCAN+rVV10", "program": "dft", "energy_above_hull_meV_per_atom": 10, "magnetic_order": "none"}, "notes_on_the_results": {"notes": ["The undoped crystal's own electrons and holes change the coefficient by 10 μV/K or more up to 10¹⁸ per cm³ at 900 K, and the second set's often at heavier doping and lower temperature too. Those values hang on the gap, and on giving electrons and holes the same relaxation time. r²SCAN usually makes a gap too narrow. HSE06 gives these bands a gap of 1.14 eV.", "The bands have a gap of 0.87 eV, against a gap of 0.94 eV without spin–orbit coupling.", "Within 0.3 eV of their bottom, the conduction bands have minima at a point near k = (0.87, 0, −0.33) (2 valleys), at a point near k = (1, 0.3, 0) (2 valleys, 0.14 eV higher) and at a point near k = (0.74, 0, 0.3) (2 valleys, 0.20 eV higher). Here k is in the reciprocal axes of the conventional cell. Valleys with a barrier of under 15 meV between them count as one.", "The undoped values hang on the gap, and the coefficient above all on the assumption that electrons and holes have the same relaxation time. At 600 K they hold only for a perfect crystal, since a real one's defects can outnumber so few carriers. At 300 K the gap is too wide for the sums to give them.", "The highest power factor is sought among the dopings of 10¹⁷ to 10²¹ per cm³ that give the coefficient the carriers' own sign, and leave the Fermi level within 0.5 eV of the gap. At 300 K its coefficient is under 100 μV/K in size, so the carriers' own conduction of heat would leave a poor thermoelectric.", "The remaining notes are on the crystal's structure and ground state.", "The crystal lies 10 meV per atom above another structure of this formula, one built by analogy with a form of BiSe₂, in space group C2/m too but with its atoms arranged differently."]}, "run_times": {"this_property": ["r²SCAN single point, 2 runs (6 atoms): 6 s (60 k-points) and 11 s (240 k-points) on 4 vCPUs (AMD EPYC).", "r²SCAN single point with band energies, 5 runs (6 atoms, 60 k-points): from 6 s (bands at 11 k-points) to 11 s (bands at 114 k-points) on 4 vCPUs (AMD EPYC), summing to 42 s.", "r²SCAN+SOC single point with band energies, 4 runs (6 atoms, 60 k-points): from 8 s (bands at 14 k-points) to 36 s (bands at 294 k-points) on 16 vCPUs (AMD EPYC), summing to 84 s.", "BoltzTraP2, band interpolation and Boltzmann transport (6 atoms, 7 bands, 608 irreducible k-points): 23 s on 4 vCPUs (Intel Xeon).", "BoltzTraP2, band interpolation and search for valleys (6 atoms, 7 bands, 608 irreducible k-points): 19 s on 4 vCPUs (Intel Xeon).", "Together these used 29 vCPU-minutes."]}}